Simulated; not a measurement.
{"formula": "HgGa2Te4", "space_group": "I-4", "property": "refractive index and optical absorption", "method": {"name": "r²SCAN with spin–orbit coupling, by independent particles, with the shift that would give HSE06's gap without the coupling, and without excitons, local fields or phonons", "program": "dft", "known_error": "In our tests it missed 15 measured gaps of compounds of Tl, Pb or Bi by 0.4 eV on average, mostly too low, and eight refractive indices were 4% too high."}, "notes": ["Each transition is smeared by 0.1 eV, which limits how well an onset is placed.", "The onsets share the error of HSE06's gap. In our tests on 150 semiconductors to which it gave 1 to 4 eV, HSE06 missed the measured gap by 0.3 eV on average, and was up to about 1 eV too narrow in ionic ones.", "The remaining notes are on the crystal's structure and ground state.", "Without spin–orbit coupling, a narrow gap in r²SCAN+rVV10 of a compound of Sb, Te, Hg or Tl can be too wide as well as too narrow.", "With spin–orbit coupling a gap in r²SCAN+rVV10 is usually too narrow, so it needn't be nearer the real one than the gap without."], "caution": "Some of these results are doubtful; see the notes after them.", "structure": {"cell": {"a": 6.147, "c": 11.787}, "sites": [["Hg", "2a", 0, 0, 0], ["Ga", "2b", 0, 0, 0.5], ["Ga", "2c", 0, 0.5, 0.25], ["Te", "8g", 0.2223, 0.2491, 0.6392]], "relaxed_in": "r²SCAN+rVV10", "starting_structure": "a calculated one from the Materials Project"}, "values": {"refractive_index_at_long_wavelengths": 3.13, "electronic_permittivity": 9.8, "refractive_index_at_589_nm": 3.9, "refractive_index_at_589_nm_by_polarisation": {"across c": 3.87, "along c": 3.96}, "birefringence_at_long_wavelengths": 0.029, "birefringence_at_589_nm": 0.082, "abbe_number": null, "onset_of_direct_absorption_at_1_per_μm_eV": 1.4, "onset_above_band_gap_eV": 0.14, "onset_of_direct_absorption_at_10_per_μm_eV": 2.22, "direct_absorption_at_589_nm_per_μm": 6.3, "efficiency_of_an_ideal_solar_cell_0.5_μm_thick_by_direct_absorption_percent": 28.5}, "ground_state": {"method": "r²SCAN+rVV10", "program": "dft", "energy_above_hull_meV_per_atom": 0, "magnetic_order": "none"}, "notes_on_the_results": {"notes": ["Every transition is moved up by 0.36 eV, which without the coupling would make the least direct gap 1.53 eV, as in HSE06. The coupling narrows r²SCAN's least direct gap by 0.27 eV, to 0.90 eV, which the shift makes 1.26 eV. It narrows r²SCAN's band gap by 0.27 eV, and the same change turns the 1.53 eV in HSE06 into 1.26 eV.", "Some polarisation reaches 1 per μm at 1.38 eV, and at 1.59 eV all of them do, a spread of 0.21 eV. By axis, it is first reached at 1.38 eV across c and 1.59 eV along c. In between, the strongest absorption falls back to 1.9 per μm, at 1.56 eV.", "Up to 8 eV, the mean ε₂, smoothed, has peaks of 12 at 4.0 eV and 11 at 5.3 eV.", "Light of 589 nm lies above the direct gap, so the index there is the real part of a complex one, which we haven't tested and which can change fast with the wavelength. The mean index rises by 0.3013 from 656 to 486 nm, for an Abbe number of 9.7, which doesn't count, since the crystal absorbs at or near those wavelengths.", "Sunlight (AM1.5G) offers 37.1 mA/cm² above the band gap of 1.26 eV, of which a film 500 nm thick on a mirror, with no reflection at its front, absorbs 32.2. With only the radiative loss of a perfect absorber with that gap, a film's efficiency would be 28.5%.", "Without the coupling, by the same functional and shift, absorption would reach 1 per μm at 1.63 eV, which is 0.10 eV above its band gap of 1.53 eV; the spread between polarisations would be 0.19 eV; at 589 nm the absorption would be 4.2 per μm and the index 3.77; a film's efficiency would be 28.2%."]}, "run_times": {"this_property": ["r²SCAN single point, 2 runs (7 atoms): 12 s (4×4×4 k-mesh) and 20 s (200 k-points) on 4 vCPUs (AMD EPYC).", "r²SCAN single point with band energies, 2 runs (7 atoms, 4×4×4 k-mesh): 15 s (bands at 24 k-points) and 21 s (bands at 62 k-points) on 4 vCPUs (AMD EPYC).", "HSE06 single point with band energies (7 atoms, 75 k-points, bands at 4 k-points): 22 s on 16 vCPUs (AMD EPYC).", "r²SCAN+SOC single point with band energies (7 atoms, 4×4×4 k-mesh, with a search for the band edges over many further k-points): 14 s on 16 vCPUs (AMD EPYC).", "r²SCAN+SOC single point with independent-particle optics (7 atoms, 128 k-points, 3,456-point k-mesh for the optics, 80 empty bands): 33 min on 16 vCPUs (AMD EPYC).", "r²SCAN single point with independent-particle optics (7 atoms, 128 k-points, 3,456-point k-mesh for the optics, 40 empty bands): 2.9 min on 16 vCPUs (AMD EPYC).", "r²SCAN single point with independent-particle optics (7 atoms, 75 k-points, 40 empty bands): 2.6 min on 4 vCPUs (AMD EPYC).", "Together these used 10 vCPU-hours."]}}